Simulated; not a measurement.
{"formula": "La3Pt4Ge2", "space_group": "C2/m", "property": "relaxed structure and formation energy", "method": {"name": "r²SCAN", "program": "our DFT code", "known_error": "On alloys and other crystals with few anions or none in our tests, it missed measured formation enthalpies by 0.05 eV per atom and volumes by 1.5% on average. Its competing phases and elements may have used any of our builds. Put on one zero, their energies agreed within 0.13 meV per atom in nine of ten, but about one magnetic run in fifty ended in another state."}, "notes": ["A learned potential took the relaxation's first steps, and DFT finished it. No distortion of lower symmetry was looked for, except any that an order of spins or orbitals brings, so the crystal may be unstable against one.", "The values with spin–orbit coupling rest on a further run, with no atom moved. All the others leave it out. In our tests on six compounds, our DFT code and VASP differed by 0.01 eV per atom on average in the coupling's effect on the formation energy.", "The hull is built from a list of measured and predicted phases of these elements, in the same method. Most of those were relaxed by a learned potential and then loosely by DFT, which in a few left the potential's cell as it was.", "In our tests the cohesive energies of 22 transition metals missed by 0.4 eV per atom on average, and a compound carries its elements' errors in proportion.", "The states at the Fermi level are averaged over about 0.1 eV.", "A label such as La1 counts that element's sites, in the structure's order.", "The formation energy is relative to double hcp La, fcc Pt and diamond Ge.", "Our list of phases has no other structure of this formula, so none was compared."], "structure": {"cell": {"a": 11.297, "b": 4.349, "c": 8.686, "beta": 105.08}, "sites": [["La", "2a", 0, 0, 0], ["La", "4i", 0.3337, 0, 0.3279], ["Pt", "4i", 0.0575, 0, 0.3818], ["Pt", "4i", 0.2854, 0, 0.9309], ["Ge", "4i", 0.3908, 0, 0.7144]], "relaxed_in": "r²SCAN", "before_relaxation": {"source": "a calculated one from the Alexandria database", "space_group": "C2/m", "cell": {"a": 11.297, "b": 4.379, "c": 8.735, "beta": 106.34}, "sites": [["La", "2a", 0, 0, 0], ["La", "4i", 0.3347, 0, 0.3267], ["Pt", "4i", 0.0598, 0, 0.3847], ["Pt", "4i", 0.2857, 0, 0.9308], ["Ge", "4i", 0.3898, 0, 0.7143]]}}, "values": {"formation_energy_eV_per_atom": -1.163, "energy_above_hull_meV_per_atom": 30, "cohesive_energy_eV_per_atom": 5.86, "band_gap_eV": 0.0, "states_at_fermi_level_per_eV_per_atom": 0.57, "unenhanced_sommerfeld_coefficient_mJ_per_K2_per_mol_of_atoms": 1.35, "density_g_per_cm3": 10.82, "volume_Å3_per_atom": 22.89, "magnetic_order": "none", "formation_energy_with_spin_orbit_eV_per_atom": -1.14, "band_gap_with_spin_orbit_eV": 0.0, "states_at_fermi_level_with_spin_orbit_per_eV_per_atom": 0.57, "dimensions_of_bonding": 3, "is_polar": false, "nearest_neighbours_Å": {"Pt–Ge": 2.45, "La–Pt": 3.17}, "neighbours": {"La1": "8 Pt (4 at 3.20, 2 at 3.21 and 2 at 3.43 Å) and 4 Ge at 3.29 Å", "La2": "8 Pt at 3.17 to 3.35 Å and 4 Ge (1 at 3.23, 1 at 3.25 and 2 at 3.29 Å)", "Pt1": "2 Ge at 2.45 Å (125° apart), 1 Pt at 2.70 Å and 6 La (1 at 3.21, 3 at 3.27 and 2 at 3.31 Å)", "Pt2": "1 Ge at 2.47 Å, 2 Pt at 2.70 Å and 6 La at 3.17 to 3.43 Å", "Ge": "3 Pt (2 at 2.45 and 1 at 2.47 Å) and 6 La (1 at 3.23, 1 at 3.25 and 4 at 3.29 Å)"}, "lowest_mixture_of_other_formulas": [{"formula": "LaPtGe", "space_group": "I4_1md", "share_of_atoms": 0.667, "formation_energy_eV_per_atom": -1.206, "structure_is_from": "the Materials Project"}, {"formula": "La7Pt16", "space_group": "I-42m", "share_of_atoms": 0.256, "formation_energy_eV_per_atom": -1.148, "structure_is_by_analogy": true}, {"formula": "La3Pt4", "space_group": "R-3", "share_of_atoms": 0.078, "formation_energy_eV_per_atom": -1.23, "structure_is_from": "the Materials Project"}], "energy_above_that_mixture_meV_per_atom": 30}, "notes_on_the_results": {"notes": ["The relaxed crystal is itself among the listed phases, one from Alexandria.", "No lower state came from starting with parallel spins."]}, "run_times": {"relaxation_and_ground_state": ["The learned potential PET-MAD, first guess at the structure, which DFT may not use (9 atoms): 12 s on 4 vCPUs (AMD EPYC).", "Our DFT code, r²SCAN single point, 2 runs (9 atoms): 13 s (192 k-points, light settings) and 21 s (48 k-points, spin-polarised) on 4 vCPUs (AMD EPYC).", "Our DFT code, r²SCAN single point, 3 runs (9 atoms): from 10 s (192 k-points, spin-polarised, light settings) to 14 s (480 k-points) on 16 vCPUs (AMD EPYC), summing to 36 s.", "Our DFT code, r²SCAN relaxation (9 atoms, 200 k-points, 6 steps): 13 s on 16 vCPUs (AMD EPYC).", "Our DFT code, r²SCAN single point with band energies (9 atoms, 240 k-points, bands at 347 k-points): 19 s on 16 vCPUs (AMD EPYC).", "Our DFT code, r²SCAN single point with density of states (9 atoms, 108 k-points, 864-point k-mesh for the density of states): 15 s on 16 vCPUs (AMD EPYC).", "Our DFT code, r²SCAN+SOC single point with density of states (9 atoms, 108 k-points, 864-point k-mesh for the density of states): 47 s on 16 vCPUs (AMD EPYC).", "Together these used 38 vCPU-minutes."]}}